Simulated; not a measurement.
{"formula": "AuTeI", "space_group": "P2_1/c", "property": "relaxed structure and ground state", "method": {"name": "revPBE+D3", "program": "dft", "in_general": "The crystal is relaxed with density functional theory in a plane-wave PAW code, using revPBE+D3, with spin. That is revPBE, a GGA functional, with the D3(BJ) correction for dispersion forces. DFT starts from a learned potential's guess (PET-MAD or PET-OMat) where that lies near the starting structure, and from the starting structure too where the guess goes far. A few collinear magnetic orders are tried wherever a moment survives, and the relaxation keeps the starting symmetry unless such an order lowers it. All this is at 0 K, for perfectly ordered crystals, without zero-point energy, spin–orbit coupling or a Hubbard U.", "caveats": ["Spin–orbit coupling, which is left out, may narrow or close this gap. In our tests on 207 iodides, pooled over methods from PBE and r²SCAN to hybrids and G₀W₀, it took 0.2 eV off the gap in the median, and up to 0.5."]}, "values": {"volume_Å3_per_atom": 29.95, "density_g_per_cm3": 8.34, "formation_energy_eV_per_atom": -0.024, "band_gap_eV": 0.49, "least_direct_gap_eV": 0.55, "magnetic_order": "none"}, "structure": {"cell": {"a": 6.764, "b": 7.348, "c": 7.483, "beta": 104.9}, "sites": [["Au", "4e", 0.0187, 0.1406, 0.2653], ["Te", "4e", 0.2055, 0.6292, 0.9885], ["I", "4e", 0.3352, 0.1014, 0.1093]], "relaxed_in": "revPBE+D3", "starting_structure": "a measured one from the Crystallography Open Database", "before_relaxation": {"space_group": "P2_1/c", "cell": {"a": 7.313, "b": 7.624, "c": 7.255, "beta": 106.26}, "sites": [["Au", "4e", 0.0346, 0.1395, 0.263], ["Te", "4e", 0.172, 0.6301, 0.991], ["I", "4e", 0.3242, 0.0857, 0.1108]]}}, "measured": ["Measured at an unlisted temperature: a = 7.313 Å, b = 7.624 Å, c = 7.255 Å and β = 106.26° (Fenner and Mootz, Journal of Solid State Chemistry, 1978; COD 1510182). The relaxed volume is 7.4% smaller. In the measured cell, the relaxed fractional coordinates put every atom within 0.26 Å of its measured place."], "notes_on_the_results": {"notes": ["Relaxed AuTeI: space group P2_1/c, 12 atoms in the primitive cell, 29.95 Å³ per atom, 8.34 g/cm³", "Neighbours: Au has 3 Te (1 at 2.67, 1 at 2.69 and 1 at 2.70 Å) and 3 I (1 at 2.70, 1 at 3.46 and 1 at 3.65 Å) [AuTe₃I square, angles 79 to 101°]. Te has 3 Au (1 at 2.67, 1 at 2.69 and 1 at 2.70 Å). I has 3 Au (1 at 2.70, 1 at 3.46 and 1 at 3.65 Å). The shortest Au–Au distance is 3.69 Å.", "The strongest bonds, judged by their lengths, form layers, and the shortest contact between those is I–I at 3.43 Å.", "DFT ends in this structure both from the starting structure and from a learned potential's guess.", "Formation energy: −0.024 eV per atom, from fcc Au (space group Fm-3m), trigonal Te (space group P3_121) and solid I₂ (space group Cmce).", "Magnetism: no moments survive from a start with parallel spins.", "Band gap (revPBE+D3): 0.49 eV, indirect, from a point near k = (0.33, 0, 0) to a point near k = (0.51, 0, −0.1). At their nearest, the two edges' k-points lie 0.17 Å⁻¹ apart. The least direct gap is 0.55 eV, at a point near k = (0.47, 0, −0.11). Spin–orbit coupling, which is left out, may narrow or close this gap. In our tests on 207 iodides, pooled over methods from PBE and r²SCAN to hybrids and G₀W₀, it took 0.2 eV off the gap in the median, and up to 0.5. Here k is in the reciprocal axes of the conventional cell."]}, "run_times": {"this_calculation": ["revPBE+D3 single point, 4 runs (12 atoms): from 22 s (128 k-points) to 71 s (30 k-points, spin-polarised) on 4 vCPUs, summing to 3.7 min.", "revPBE+D3 relaxation, 3 runs (12 atoms): from 32 s (3×3×3 k-mesh, 11 steps) to 77 s (16 k-points, 8 steps) on 4 vCPUs, summing to 2.9 min.", "revPBE+D3 relaxation, 2 runs (12 atoms): 7 s (120 k-points, 2 steps) and 17 s (60 k-points, 8 steps) on 16 vCPUs (AMD EPYC).", "revPBE+D3 single point with band energies (12 atoms, 72 k-points, bands at 122 k-points): 29 s on 16 vCPUs (Intel Xeon).", "revPBE+D3 single point with band energies, 3 runs (12 atoms, 72 k-points): from 48 s (bands at 15 k-points) to 59 s (bands at 10 k-points) on 4 vCPUs (Intel Xeon), summing to 2.7 min.", "s-dftd3, D3 dispersion energies at several volumes (12 atoms): 1 s on 4 vCPUs (AMD EPYC).", "Together these used 51 vCPU-minutes."]}}